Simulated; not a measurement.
{"formula": "Cs2VO(P2O7)", "space_group": "Pnma", "property": "effective masses", "method": {"name": "r²SCAN+U without spin–orbit coupling or phonons, as the bare bands' conductivity masses, averaged over each edge's carriers at 300 K", "program": "The DFT code and BoltzTraP2 26.3.1"}, "notes": ["A carrier's mass is the harmonic mean over directions.", "The distance to the next band is the least at one k-point, among the states within 0.1 eV of the edge.", "A density-of-states mass is that of one band with both spins which would hold as many carriers.", "The moments are held in their order, which a real crystal may have lost at 300 K. Another order, even of nearly the same energy, can halve or double a heavy mass.", "Values are capped at 50 mₑ. A heavier mass is only rough, and the interpolation's noise can make it far too light.", "These masses can depend strongly on the U, and with the same U two codes differed by a quarter in one of our tests. Real carriers in such a crystal may hop as small polarons, which are left out.", "The remaining notes are on the crystal's structure and ground state.", "r²SCAN+U can choose the wrong magnetic order, or give one to a crystal that really has none.", "A U can give moments to a compound with one d electron that really has none, as it does the metal SrVO₃, and VO₂, whose ions really pair."], "caution": "Some of these results are doubtful; see the notes after them.", "structure": {"cell": {"a": 13.402, "b": 7.264, "c": 9.542}, "sites": [["Cs", "4c", 0.0946, 0.25, 0.1277], ["Cs", "4c", 0.3997, 0.25, 0.914], ["V", "4c", 0.2879, 0.25, 0.4805], ["P", "8d", 0.1592, 0.0468, 0.7284], ["O", "4c", 0.1636, 0.25, 0.7996], ["O", "4c", 0.3994, 0.25, 0.5396], ["O", "8d", 0.0538, 0.5127, 0.711], ["O", "8d", 0.2154, 0.0631, 0.5882], ["O", "8d", 0.2233, 0.566, 0.8292]], "relaxed_in": "r²SCAN+U (U = 1 eV on V)", "starting_structure": "a measured one from the Crystallography Open Database"}, "values": {"electron_mass_mₑ": 19, "electron_masses_by_direction_mₑ": {"along c": 14, "along b": 15, "along a": 48}, "electron_density_of_states_mass_mₑ": 8.9, "effective_density_of_conduction_states_at_300_K_per_cm3": 6.7e+20, "conduction_bottom_at": "Γ", "distance_to_the_next_conduction_band_of_its_spin_eV": 0.0, "distance_to_the_conduction_bottom_of_the_other_spin_eV": 0.71, "hole_mass_mₑ": 12, "hole_masses_by_direction_mₑ": {"along c": 6.4, "along b": 11, "along a": "over 50"}, "hole_density_of_states_mass_mₑ": 6.8, "effective_density_of_valence_states_at_300_K_per_cm3": 4.5e+20, "valence_top_at": "Γ", "distance_to_the_next_valence_band_of_its_spin_eV": 0.0, "distance_to_the_valence_top_of_the_other_spin_eV": 1.46}, "ground_state": {"method": "r²SCAN+U", "program": "dft", "energy_above_hull_meV_per_atom": 0, "magnetic_order": "ferromagnetic", "kind_of_order_is_decided_in_this_method": false}, "notes_on_the_results": {"notes": ["Holes, whose edge lies at Γ: 6.40 mₑ along c, 11.4 along b and 340 along a, with a harmonic mean of 12.2. Their density-of-states mass, that of one band with both spins which would hold as many carriers as all their valleys do, is 6.85 mₑ. At the edge's own wavevector, the next band of its spin lies 0.01 eV lower. Among the states within 0.1 eV of the edge, that vertical distance falls to zero. The other spin's edge lies about 1.46 eV lower.", "The remaining notes are on the crystal's structure and ground state.", "The magnetic order is undecided, since the lowest states are too close to rank with confidence."], "on_the_method": {"known_error": "We have no test on magnets or on bands as narrow as its electrons' and holes', whose masses depend strongly on the functional and the U, and whose real carriers often hop as small polarons."}}, "run_times": {"this_property": ["r²SCAN+U single point with band energies, 8 runs (52 atoms, 48 k-points, spin-polarised): from 51 s (bands at 1 k-point) to 4.3 min (bands at 160 k-points) on 16 vCPUs (AMD EPYC), summing to 23 min.", "BoltzTraP2, band interpolation and Boltzmann transport (52 atoms, 12 bands, 122 irreducible k-points): 3 s on 4 vCPUs (Intel Xeon).", "Together these used 6.0 vCPU-hours."]}}